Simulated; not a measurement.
{"defect": "a dangling bond on Si, backed by three Si", "passivant": "OH", "place": "0.8 Å into the Si₀.₇₅Ge₀.₂₅ from interface 2, strained Si₀.₇₅Ge₀.₂₅(001) under SiO₂", "stack": "SiO₂ on strained Si₀.₇₅Ge₀.₂₅(001)", "series": ["one dangling bond's passivants (at H110, a dangling bond on Si, backed by three Si) in a stack of SiO₂ on strained Si₀.₇₅Ge₀.₂₅(001), by the passivant", "OH on the dangling bonds in a stack of SiO₂ on strained Si₀.₇₅Ge₀.₂₅(001)", "OH, at the dangling bond that H110 leaves in a stack of SiO₂ on Si(001) (model 3), and in stacks of the same bonding, by the channel's share of Ge"], "model": "The clean cell has 208 atoms and is 10.9 × 10.9 Å in the plane. It repeats 18 Å of Si₀.₇₅Ge₀.₂₅ and 12 Å of amorphous SiO₂, with no vacuum. In the plane the Si₀.₇₅Ge₀.₂₅ has r²SCAN's lattice constant of Si (a = 5.444 Å). The alloy is ordered, but its atoms that bond to the film's anions are all Si, and so are those that bear H. Its band edges are those of a 16-atom cell of another order, which in r²SCAN lay within 0.06 eV (about 10% of the gap) of the mean of six random 64-atom ones. The film is one small, fully bonded network of about 2.2 g/cm³, which stands in for the glass. The channel's atoms with one, two and three bonds to O number 2, 5 and 2 at interface 1, and 2, 5 and 0 at interface 2. The cell has the bonds of a model of SiO₂ on Si(001). That is one of 48 networks that were annealed by switching bonds under a model of springs, with six H atoms on chosen sorts of site. The learned potential PET-MAD relaxed the lowest, and r²SCAN chose among eight for a low energy, a clean gap, a small field in the channel and a usual density. The cell was aged until 47 anneals and pushes with PET-MAD proposed nothing that r²SCAN put 0.01 eV lower. r²SCAN then relaxed its atoms and its period. A real interface has many local structures, and this is only one. The disorder of so small a cell leaves a built-in field of about 0.5 V/nm in the film, in HSE06, which shifts its levels with depth. The alloy's order has two planes of pure Si and two of half Ge in turn, which a trend with depth will follow. The three planes beside interface 2 have no Ge.", "method": "Plane-wave PAW DFT in our DFT code, with waves that fade out about a cutoff of 510 eV and end at 561, the one k-point (¼, ¼, ¼) and 0.01 eV of Gaussian smearing. The meta-GGA r²SCAN and the screened hybrid HSE06 each relaxed all the atoms, at a fixed lattice. The learned potential PET-MAD, which knows no charge, relaxed 12 starts of the bare defect and 50 with the passivant, and proposed their forms. Rough neutral single points, and then the relaxed states' orbitals, suggested which charges could be stable with the Fermi level between about -1.6 and 2.5 eV on HSE06's scale below. No charge past ±4 was tried, nor past ±2 in a cell that differs from the clean one only by an O atom or an added H. r²SCAN relaxed the likeliest forms, and any that were built by rule, with the charge +1, 0 or −1 when bare and 0 with the passivant. In each charge that the passivated one held, it also relaxed any new form among the lowest two that another learned potential found from those forms and 32 or more distortions. For the passivated defect that search had two rounds, whose starts and forms are counted together, repeats included. The second had more and other distortions, and handed up to twice as many forms to r²SCAN. HSE06 relaxed the lowest of them, and further starts. Each charge's lowest state was then solved again with a free spin and a search for lower electronic states. A charge counts only if it stays at the defect, and its periodic images are removed by this study's own solution of Komsa and Pasquarello's model for layered dielectrics. The single points are only of the charges that HSE06 holds. So small a cell can't show a shallow level. A layer's band edges are calculated apart, in the same functional on a k-mesh, and lined up by the potential at its inner atoms. They are the bulk material's, and lack a thin layer's confinement, though a monolayer's are those of the lone sheet. A crystal's have r²SCAN's shift from spin–orbit coupling, which nothing else has, and a glass's lie in the tails of its bands. No energy has vibrations or temperature.", "known_errors": "Against 10 measured activation energies of H₂'s reaction with dangling bonds and of the H's loss, with zero-point terms, HSE06 was 0.35 eV off on average (16% of their size). That missed our marks, but beat predicting no change between like cases. The others' mean misses were: HISS 0.36 eV (17%), r²SCAN 0.39 eV (18%). At the Si and Ge of a channel, its barriers counted from H₂ in the gas were on average 0.33 eV too low (21%), and its energies to free an H atom 0.48 eV too high (18%). Some of the measured barriers count from H₂ dissolved in the oxide, which could move that first error by 0.1 eV (6%) either way. Those are all in Si, SiGe, SiC or SiO₂, and no other material's, passivant's or step's energy was checked. r²SCAN's anharmonic X–H stretches were on average 2.6% from 12 measured ones, some of them on free surfaces. That failed our check, as it did no better between like cases than predicting no change. Against 10 measured levels of dangling bonds at Si and SiC under SiO₂, HSE06 was 0.58 eV off on average (28% of the gap). That failed our check, as it did no better between like cases than predicting no change. On Si its +1/0 levels were on average 0.31 eV too low (28%), and its 0/−1 levels 0.13 eV too high (12%). On SiC those of a C adatom over a second-layer C, which may not be the measured centre, were 2.01 eV too high (62%). Against 46 measured levels of main-group defects in bulk crystals, placed in the middle of such stacks' channels, HSE06 gave a value for 43, and was 0.13 eV off on average (7% of the gap). That missed our marks, but beat predicting no change between like cases. Against 24 measured levels of transition metals placed likewise, HSE06 was 0.18 eV off on average (13% of the gap). That passed our check. Against 9 measured levels in insulators, which are less surely assigned, HSE06 gave a value for 7, and was 0.54 eV off on average (8% of the insulator's calculated gap), mostly too low. That missed our marks, but beat predicting no change between like cases. Against 36 measured valence offsets at insulators, HSE06 was 0.73 eV off on average (36% of their size), mostly too low. That missed our marks, but beat predicting no change between like cases. HSE06's isotropic hyperfine couplings were a median of 22% from 9 measured ones. That missed our marks, but beat predicting no change between like cases. A 4×4 k-mesh moved r²SCAN's formation energies of seven defects by up to 0.03 eV (about 1%) in a stack on Si that is 12 Å wide, and a Si vacancy's by 0.18 eV (about 5%) in one of 11 Å. The search for forms had one round unless the method says two, and it can miss a lower one, above all in a glass. After one round, a harder search put some charge over 0.1 eV lower in r²SCAN in 18 of 70 random defects, by 0.55 eV on average (19% of those formation energies) and up to 1.3. After two, a third round did so in 8 of 50 others, by 0.47 eV on average (23% of those formation energies) and up to 1.0. A state with fewer than two unpaired electrons had our DFT code's light search for lower electronic states, and its standard one lowered none of 180 such states. In 139 defects, VASP's r²SCAN levels on the same structures differed by 0.02 eV on average (0.8% of the first layer's HSE06 gap). In 73 cases drawn at random, a wider search from another seed found a passivated form over 0.1 eV lower in r²SCAN for 21, by up to 3.44 eV (74% of its binding energy). In 69 cases, VASP's r²SCAN binding energy on the same structures differed by 0.03 eV on average (0.5%).", "notes": ["The stack was built round an H atom at this site, so a larger passivant may have less room than one that was there as the insulator grew.", "In each charge the search preferred forms in which the passivant stays as a cap on that atom. One with other bonds can be lower.", "Bare: At a level outside the gap of Si₀.₇₅Ge₀.₂₅, one of the two charges would in time give its carrier to those bands. It stays at the defect here, since this thin cell's gap is wider or its own atoms hold it.", "With the passivant: No other charge was run, as no form had an orbital at the defect that could take one in that range. This cell can't show a shallow level.", "With the passivant: The defect may have further levels in its own layer's wider gap, since a charge whose orbital lies in the bands of Si₀.₇₅Ge₀.₂₅ can't be kept on it here.", "With the passivant: In charge 0 it lies 0.5 Å into the amorphous SiO₂ from interface 2, strained Si₀.₇₅Ge₀.₂₅(001) under SiO₂."], "conventions": "Edges, levels and orbitals count from each functional's own valence edge of Si₀.₇₅Ge₀.₂₅, where that layer comes nearest to the bare defect. A built-in field makes that edge vary with depth, which moves any energy that changes the charge. A binding energy is what it takes to remove the passivant, and a reaction energy is negative where passivation gives energy off. An energy at an edge or at mid-gap has the Fermi level there in Si₀.₇₅Ge₀.₂₅, and each defect in its lowest held charge. Atoms keep their numbers in the clean stack, added ones follow those, and z runs across the layers. Each near atom is at its periodic image nearest the defect, so a bond may cross the cell's edge. An IAO charge is an atom's charge in our DFT code's intrinsic atomic orbitals.", "band_edges_eV": {"HSE06": {"Si₀.₇₅Ge₀.₂₅": {"valence": 0.0, "conduction": 0.91}, "amorphous SiO₂": {"valence": -4.39, "conduction": 3.08}}, "HISS": {"Si₀.₇₅Ge₀.₂₅": {"valence": 0.0, "conduction": 1.17}, "amorphous SiO₂": {"valence": -4.91, "conduction": 3.64}}, "TASK": {"Si₀.₇₅Ge₀.₂₅": {"valence": 0.0, "conduction": 0.84}, "amorphous SiO₂": {"valence": -4.13, "conduction": 4.37}}, "r²SCAN": {"Si₀.₇₅Ge₀.₂₅": {"valence": 0.0, "conduction": 0.57}, "amorphous SiO₂": {"valence": -3.77, "conduction": 2.59}}, "G₀W₀ from HSE06, in the bulk crystal, on HSE06's scale, with no like correction to the defect's levels": {"known_error": "G₀W₀'s edges aren't shown to be better than the hybrids'. It has no vertex terms or vibrations, its gap of Si is 1.41 eV, or 26% over the 1.12 measured at room temperature, and a start from r²SCAN made seven crystals' gaps 6 to 15% narrower.", "Si₀.₇₅Ge₀.₂₅": {"valence": -0.55, "conduction": 0.63}}}, "binding_energy_eV": {"against a free OH radical": {"with both in charge 0": {"HSE06": 4.43, "HISS": 4.51, "r²SCAN": 4.54}, "at the valence edge": {"HSE06": 4.43, "HISS": 4.51, "r²SCAN": 4.54}, "at mid-gap": {"HSE06": 4.43, "HISS": 4.51, "r²SCAN": 4.54}, "at the conduction edge": {"HSE06": 4.19, "HISS": 4.34, "r²SCAN": 4.41}}}, "reaction_energy_at_mid-gap_eV": {"exchanging atoms with O₂ molecules and H₂ molecules": {"HSE06": -4.04, "HISS": -4.28, "r²SCAN": -4.09}, "from H₂O, giving off 1/2 H₂": {"HSE06": -1.42, "HISS": -1.52, "r²SCAN": -1.61}}, "effect on the gap of Si₀.₇₅Ge₀.₂₅": {"bare, it has a deep level in the gap; with the passivant, it is neutral across the gap": ["HSE06", "HISS", "r²SCAN"]}, "lowest_held_charges_as_the_Fermi_level_rises_through_that_gap": {"bare": {"HSE06": ["0", "−1"], "HISS": ["0", "−1"], "TASK": ["0", "−1"], "r²SCAN": ["0", "−1"]}, "passivated": {"HSE06": ["0"], "HISS": ["0"], "r²SCAN": ["0"]}}, "charge_transition_levels_eV": {"bare": {"+1/0": {"HSE06": -0.31, "HISS": -0.24, "TASK": -0.58}, "0/−1": {"HSE06": 0.68, "HISS": 1.0, "TASK": 0.53, "r²SCAN": 0.44}}, "passivated": "No deep level was found."}, "agreement_of_the_functionals": {"spread_of_the_binding_energy_at_mid-gap": "0.11 eV, or 2% of HSE06's binding energy", "all_give_the_reaction_with_the_elements_one_sign": true, "all_give_one_effect_on_the_gap": true}, "bare_at_mid-gap_in_HSE06": [{"charge": "0", "net_spin_moment_mu_B": 1, "atoms": [{"atom": "Si7", "bonds_angstrom": {"Si15": 2.346, "Si16": 2.351, "Si8": 2.411}, "bond_angles_degrees": [109.3, 109.7, 110.1], "iao_charge": -0.02, "iao_charge_in_the_clean_stack": 0.1}], "largest_move_of_a_host_atom_angstrom": {"within 5 Å": 0.09, "beyond": 0.06}, "hirshfeld_spins": {"Si7": 0.56}, "hyperfine_couplings_MHz": [{"atom": "Si7", "isotope": "Si-29", "isotropic": -278.1, "principal_values": [-415.8, -210.5, -208.0]}, {"atom": "Si23", "isotope": "Si-29", "isotropic": -43.3, "principal_values": [-47.4, -42.2, -40.4]}, {"atom": "Si24", "isotope": "Si-29", "isotropic": -38.6, "principal_values": [-42.5, -37.6, -35.8]}, {"atom": "Si8", "isotope": "Si-29", "isotropic": -15.1, "principal_values": [-25.7, -10.8, -8.6]}], "localised_orbitals": [{"eV": -0.5, "spin": "up", "filling": 1.0, "share_on_the_near_atoms": 0.47, "largest_shares": {"Si7": 0.24}}, {"eV": 0.91, "spin": "down", "filling": 0.0, "share_on_the_near_atoms": 0.67, "largest_shares": {"Si7": 0.34, "Si8": 0.06}}], "included_correction_for_periodic_images_eV": 0.0}], "passivated_in_HSE06": [{"charge": "0", "net_spin_moment_mu_B": 0, "atoms": [{"atom": "O209", "bonds_angstrom": {"H210": 0.961, "Si7": 1.651}, "bond_angles_degrees": [114.9], "iao_charge": -0.81}, {"atom": "H210", "bonds_angstrom": {"O209": 0.961}, "iao_charge": 0.41}, {"atom": "Si7", "bonds_angstrom": {"O209": 1.651, "Si15": 2.357, "Si16": 2.395, "Si8": 2.42}, "bond_angles_degrees": [101.0, 107.5, 107.5, 109.1, 109.6, 121.7], "iao_charge": 0.56, "iao_charge_in_the_clean_stack": 0.1}], "new_bonds_angstrom": {"Si7–O209": 1.65, "O209–H210": 0.96}, "largest_move_of_a_host_atom_angstrom": {"within 5 Å": 0.14, "beyond": 0.06}, "included_correction_for_periodic_images_eV": 0.0, "near_atoms_angstrom": {"O209": [-0.34, -0.16, -0.35], "H210": [0.31, 0.26, -0.92], "Si7": [0.03, -0.1, 1.27], "Si8": [1.75, 1.59, 1.29], "O185": [1.95, 2.01, -0.32], "O186": [-0.39, -2.46, -1.79], "Si15": [-1.86, 0.67, 2.45], "O175": [-2.17, -2.35, 0.17], "Si16": [0.88, -2.02, 2.43], "O146": [2.18, -1.7, -1.8], "Si128": [-1.94, -2.26, -1.44], "O167": [-2.59, -0.9, -2.02], "O170": [-1.07, 2.48, -2.13], "Si116": [1.01, -2.56, -2.56], "O161": [-2.87, 2.49, -0.21], "O159": [-0.02, 0.65, -3.85], "Si140": [-1.1, 1.84, -3.62], "Si14": [0.86, 3.33, 2.6], "Si23": [-0.58, 2.02, 3.9], "O194": [0.81, -1.89, -4.02], "Si24": [2.26, -0.74, 3.85]}}], "hydrogen's_vibrations_in_r²SCAN": {"charge": "0", "stretches_with_only_that_bond's_atoms_moving_per_cm": [{"bond": "O209–H210", "length_angstrom": 0.964, "with_H": {"harmonic": 3776, "anharmonic_fundamental": 3603}, "with_D": {"harmonic": 2749, "anharmonic_fundamental": 2657}}]}, "run_times": ["r²SCAN relaxation in our DFT code, 10 runs (207 to 208 atoms): 37 to 139 s each on 16 vCPUs (AMD EPYC).", "search of the defect's forms with the learned potential PET-MAD, 3 runs (207 to 209 atoms): 106 to 458 s each on 16 vCPUs (AMD EPYC).", "r²SCAN single point with a search for lower states in our DFT code, 6 runs (207 to 208 atoms): 78 to 236 s each on 16 vCPUs (AMD EPYC).", "r²SCAN rough single points on the proposed forms in our DFT code, 2 runs (207 to 209 atoms): 39 to 83 s each on 16 vCPUs (AMD EPYC, Intel Xeon 6975P-C).", "HSE06 relaxation in our DFT code, 3 runs (207 to 208 atoms): 174 to 420 s each on 16 vCPUs (AMD EPYC).", "HSE06 single point with a search for lower states in our DFT code, 2 runs (208 to 209 atoms): 29 to 34 s each on one H100.", "HSE06 relaxation in our DFT code (207 atoms): 17 s on one H200.", "HSE06 single point with a search for lower states in our DFT code, 3 runs (207 atoms): 27 to 39 s each on one H200.", "HISS single point with a search for lower states in our DFT code, 4 runs (207 to 208 atoms): 49 to 67 s each on one H200.", "TASK single point with a search for lower states in our DFT code, 4 runs (207 to 208 atoms): 84 to 272 s each on 16 vCPUs (AMD EPYC).", "r²SCAN relaxation in our DFT code, 4 runs (209 atoms): 10 to 13 s each on one H100.", "relaxations with a learned potential, and not DFT, 2 runs (209 atoms): 6 to 14 s each on one shared H100.", "r²SCAN single point with a search for lower states in our DFT code (209 atoms): 11 s on one H100.", "HSE06 relaxation in our DFT code (209 atoms): 14 s on one H100.", "HISS single point with a search for lower states in our DFT code (209 atoms): 45 s on one H100.", "r²SCAN displacements of hydrogen in our DFT code (209 atoms): 319 s on 16 vCPUs (AMD EPYC 9755)."]}